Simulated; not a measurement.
{"formula": "NiCr3(SO4)6", "space_group": "R3", "property": "Bader charges", "method": {"name": "r²SCAN+U (U = 2.4 eV on Ni and 1 eV on Cr), with Bader's analysis of the density", "program": "our DFT code", "known_error": "In our tests on over 100 crystals, our DFT code's and VASP's mean charges of an element differed by 0.01 e in the median, and by about 0.3 e at most, in perchlorates, where our DFT code's match a calculation with all the electrons."}, "notes": ["Sites are numbered by element in the order of the structure's list, and are given only where an element's atoms differ by 0.05 e or more.", "A Bader charge is not an oxidation state: in a salt it's usually smaller, and in an alloy it also counts how the atoms share the space.", "Our own script averages the atoms' charges, and gives any maximum of the density on a bond between two like atoms of a non-metal or metalloid to those atoms.", "The remaining notes are on the crystal's structure and ground state.", "In our tests on oxides, the gap in r²SCAN with a U missed measured ones by 0.5 eV on average, and was about as often too wide as too narrow.", "r²SCAN+U can choose the wrong magnetic order, or give one to a crystal that really has none."], "caution": "The crystal's structure or ground state is in some doubt; see the notes after the results.", "values": {"mean_charges_e": {"Ni": 1.51, "Cr": 2.08, "S": 4.14, "O": -1.36}, "charges_of_unlike_sites_e": {"Cr1": 2.05, "Cr2": 2.07, "Cr3": 2.13, "O1": -1.38, "O2": -1.35, "O3": -1.32, "O4": -1.38, "O5": -1.38, "O6": -1.34, "O7": -1.38, "O8": -1.32}, "mean_basin_volumes_Å3": {"Ni": 8.6, "Cr": 7.4, "S": 3.4, "O": 14.8}}, "structure": {"cell": {"a": 8.136, "c": 22.059}, "sites": [["Ni", "3a", 0, 0, -0.0006], ["Cr", "3a", 0, 0, 0.2064], ["Cr", "3a", 0, 0, 0.4937], ["Cr", "3a", 0, 0, 0.6995], ["S", "9b", 0.001, 0.7097, 0.0992], ["S", "9b", 0.0504, 0.3777, 0.2673], ["O", "9b", -0.0154, 0.1897, 0.5424], ["O", "9b", 0.0471, 0.8316, 0.442], ["O", "9b", 0.0864, 0.8612, 0.7489], ["O", "9b", 0.0867, 0.853, 0.0521], ["O", "9b", 0.1418, 0.6875, 0.8238], ["O", "9b", 0.1624, 0.4659, 0.9296], ["O", "9b", 0.1872, 0.4281, 0.6138], ["O", "9b", 0.1996, 0.4448, 0.3157]], "relaxed_in": "r²SCAN+U (U = 2.4 eV on Ni and 1 eV on Cr)", "starting_structure": "a calculated one from the Materials Project"}, "ground_state": {"method": "r²SCAN+U", "program": "our DFT code", "energy_above_hull_meV_per_atom": 17, "magnetic_order": "ferrimagnetic", "kind_of_order_is_decided_in_this_method": false}, "notes_on_the_results": {"notes": ["The basins leave out 4% of the cell, where the density is under 0.001 electrons per bohr³.", "The remaining notes are on the crystal's structure and ground state.", "The magnetic order is undecided, since the lowest states are too close to rank with confidence."]}, "run_times": {"this_property": ["Our DFT code, r²SCAN+U single point with Bader charges (34 atoms, 6×6×6 k-mesh, spin-polarised): 2.7 min on 16 vCPUs (AMD EPYC)."]}}